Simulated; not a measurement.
{"material": "amorphous Al₀.₉Mg₀.₁O₁.₄₅ on SiGe", "family": "amorphous insulators on silicon, germanium and other cubic channels", "design": {"channel": "SiGe", "host": "Al", "guest": "Mg", "share": 0.1, "nitrogen": 0}, "what": "one periodic stack of amorphous Al₀.₉Mg₀.₁O₁.₄₅ and SiGe(001), with two interfaces", "formula": "Al54Mg6Ge44O103Si44", "method": "A stack is periodic, with two abrupt interfaces on SiGe(001), and has no native oxide, interlayer, hydrogen or fixed charge. The insulator has just enough extra anions to take the electrons of the faces' cut bonds. The channel is an unstrained, ordered cell of eight atoms, and not a random alloy. The insulator was melted and quenched between the faces by the learned potential PET-MAD, with every mass set to 25 u, under restraints that keep the channel whole, its back bonds free of anions, the anions apart and the film unpolarised. Then r²SCAN relaxed it for up to about eight steps at one k-point, with the channel's inner planes held, and lined up the two sides by the potentials at their atoms. The insulator's edges are medians over 6 cells of the glass alone, which PET-MAD quenched and r²SCAN relaxed. They are from PBE0 with 1/ε∞ of exact exchange, in one snapshot of PET-MAD's zero-point and 300 K vibrations. The channel's edges are HSE06's at r²SCAN's lattice, with the valence edge raised as spin–orbit coupling raises r²SCAN's. The code is our DFT code, but for the channel's lattice and spin–orbit shift and the glass's ε∞, which are VASP's.", "check_against_measurements": {"summary": "This method failed its check, against internal photoemission from one group on 12 channels and photoemission from seven groups on silicon. Between channels, a change in the insulator's conduction edge over the channel's valence edge was 0.68 eV off (root mean square), where 0.5 was allowed and predicting no change gives 0.70. A change of insulator was 0.69 eV off for electrons, against 0.64, and 0.87 for holes, against 0.92. Without silica, both were about twice as far off as predicting no change. Against internal photoemission, the conduction edges of insulators other than silica lay 0.5 eV too low on silicon, on average, and 0.5 eV too high on germanium. Barriers for holes were 0.7 eV too high on average, and Al₂O₃'s and HfO₂'s on silicon 0.9 to 2.3 eV too high. Nine of the alloy channels weren't compared, SiGe among them. The channel's gap, which the barrier for electrons subtracts, is unchecked, as are the density, the permittivity and the bonds.", "properties": {}}, "caveats": ["The potential feels no long-range field, and it sets where the ions near the interface end up, and so the interface's dipole. Melting eight pairs again in r²SCAN moved their mean barriers by up to 0.7 eV, and the standard errors leave that out.", "A stack has a gap if r²SCAN gives it over 0.3 eV at its one k-point. The others are averaged in, and the mean is unsound if they are the majority.", "By our own rule, a cell is partly crystallised if its cations' strongest Bragg peak is over half a perfect crystal's. Glassy ones have 0.15 to 0.4 of it, and some lie between.", "The hybrid's gaps of these glasses can miss those of real films by about 2 eV either way. Silica's is 9.9 eV against a measured 8.9 (Afanas'ev and Stesmans, 2000)."], "this_stack": {"electron_barrier_ev": 1.751, "hole_barrier_ev": 4.454, "r2scan_gap_at_one_k_point_ev": 0.595}, "mean_of_all_stacks": {"electron_barrier_ev": 1.833, "hole_barrier_ev": 4.37, "percent_with_a_gap": 100.0}, "partly_crystallised": false, "strongest_bragg_peak_of_the_cations": 0.286, "mean_atom_of_the_channel_faces": {"bonds_to_insulator_anions": 1.938, "bonds_to_insulator_cations": 0.0, "bonds_along_the_face": 0.0, "share_with_under_four_bonds": 0.062}, "largest_force_left_ev_angstrom": 0.08, "quench_ps": 14.4, "structure_from_learned_potential": {"lattice_angstrom": [[11.106, 0.0, 0.0], [0.0, 11.106, 0.0], [0.0, 0.0, 32.228]], "sites_fractional": [["Si", 0.0215, 0.034, 0.4327], ["Ge", 0.2331, 0.2445, 0.4275], ["Si", 0.0251, 0.506, 0.4318], ["Ge", 0.2352, 0.7198, 0.4322], ["Si", 0.5317, 0.041, 0.432], ["Ge", 0.7558, 0.2475, 0.4259], ["Si", 0.5205, 0.4962, 0.4348], ["Ge", 0.7172, 0.7201, 0.4319], ["Si", 0.1226, 0.3813, 0.3833], ["Ge", 0.382, 0.1255, 0.3878], ["Si", 0.1224, 0.8779, 0.3932], ["Ge", 0.3836, 0.6128, 0.3902], ["Si", 0.6232, 0.3762, 0.3858], ["Ge", 0.8879, 0.1215, 0.3838], ["Si", 0.6123, 0.8743, 0.3912], ["Ge", 0.8795, 0.6202, 0.3916], ["Si", 0.0053, 0.2521, 0.3426], ["Ge", 0.2467, 0.9982, 0.3467], ["Si", 0.0014, 0.752, 0.3478], ["Ge", 0.2524, 0.5032, 0.3435], ["Si", 0.5017, 0.2509, 0.344], ["Ge", 0.7443, 0.9946, 0.3461], ["Si", 0.4989, 0.7479, 0.3464], ["Ge", 0.7505, 0.5034, 0.3452], ["Si", 0.1223, 0.125, 0.3015], ["Ge", 0.3778, 0.375, 0.3015], ["Si", 0.1223, 0.625, 0.3015], ["Ge", 0.3778, 0.875, 0.3015], ["Si", 0.6223, 0.125, 0.3015], ["Ge", 0.8778, 0.375, 0.3015], ["Si", 0.6223, 0.625, 0.3015], ["Ge", 0.8778, 0.875, 0.3015], ["Si", 0.0027, 0.0, 0.2585], ["Ge", 0.2472, 0.25, 0.2585], ["Si", 0.0027, 0.5, 0.2585], ["Ge", 0.2472, 0.75, 0.2585], ["Si", 0.5027, 0.0, 0.2585], ["Ge", 0.7472, 0.25, 0.2585], ["Si", 0.5027, 0.5, 0.2585], ["Ge", 0.7472, 0.75, 0.2585], ["Si", 0.1223, 0.375, 0.2154], ["Ge", 0.3778, 0.125, 0.2154], ["Si", 0.1223, 0.875, 0.2154], ["Ge", 0.3778, 0.625, 0.2154], ["Si", 0.6223, 0.375, 0.2154], ["Ge", 0.8778, 0.125, 0.2154], ["Si", 0.6223, 0.875, 0.2154], ["Ge", 0.8778, 0.625, 0.2154], ["Si", 0.0027, 0.25, 0.1723], ["Ge", 0.2472, 0.0, 0.1723], ["Si", 0.0027, 0.75, 0.1723], ["Ge", 0.2472, 0.5, 0.1723], ["Si", 0.5027, 0.25, 0.1723], ["Ge", 0.7472, 0.0, 0.1723], ["Si", 0.5027, 0.75, 0.1723], ["Ge", 0.7472, 0.5, 0.1723], ["Si", 0.1223, 0.125, 0.1292], ["Ge", 0.3778, 0.375, 0.1292], ["Si", 0.1223, 0.625, 0.1292], ["Ge", 0.3778, 0.875, 0.1292], ["Si", 0.6223, 0.125, 0.1292], ["Ge", 0.8778, 0.375, 0.1292], ["Si", 0.6223, 0.625, 0.1292], ["Ge", 0.8778, 0.875, 0.1292], ["Si", 0.9975, 0.0073, 0.087], ["Ge", 0.2468, 0.2492, 0.0859], ["Si", 0.0019, 0.5044, 0.0855], ["Ge", 0.2453, 0.7521, 0.0837], ["Si", 0.5009, 0.0024, 0.084], ["Ge", 0.742, 0.2513, 0.0855], ["Si", 0.4937, 0.5091, 0.0863], ["Ge", 0.7509, 0.7472, 0.0851], ["Si", 0.1219, 0.379, 0.0441], ["Ge", 0.3745, 0.1287, 0.0401], ["Si", 0.1125, 0.8817, 0.0442], ["Ge", 0.3787, 0.6348, 0.0379], ["Si", 0.6073, 0.377, 0.0462], ["Ge", 0.8772, 0.1333, 0.0426], ["Si", 0.6246, 0.8744, 0.0429], ["Ge", 0.8847, 0.6256, 0.0394], ["Si", 0.016, 0.2461, 0.0013], ["Ge", 0.2131, 0.0256, 0.9988], ["Si", 0.9834, 0.7809, 0.9979], ["Ge", 0.2581, 0.4852, 0.9966], ["Si", 0.4704, 0.283, 0.9999], ["Ge", 0.7713, 0.9835, 0.0009], ["Si", 0.5373, 0.7317, 0.9975], ["Ge", 0.7286, 0.5048, 0.0038], ["O", 0.3789, 0.3148, 0.8223], ["Al", 0.0671, 0.7244, 0.5661], ["Al", 0.319, 0.9773, 0.7355], ["Al", 0.1802, 0.6911, 0.9312], ["Al", 0.0161, 0.0312, 0.6153], ["O", 0.3768, 0.1986, 0.8994], ["O", 0.3383, 0.4545, 0.5473], ["O", 0.3775, 0.8518, 0.7118], ["O", 0.04, 0.0615, 0.6755], ["Al", 0.7326, 0.0351, 0.7122], ["O", 0.2267, 0.405, 0.8708], ["O", 0.5862, 0.4258, 0.86], ["Al", 0.9118, 0.0551, 0.5221], ["Al", 0.4191, 0.0682, 0.5264], ["O", 0.0857, 0.3537, 0.5567], ["O", 0.4524, 0.8215, 0.8578], ["Al", 0.5305, 0.3495, 0.8125], ["O", 0.9885, 0.7969, 0.6958], ["O", 0.9219, 0.2117, 0.5267], ["Al", 0.9008, 0.5867, 0.8623], ["O", 0.3096, 0.7082, 0.6399], ["O", 0.1685, 0.6458, 0.8757], ["Al", 0.6805, 0.7255, 0.6946], ["O", 0.4846, 0.9827, 0.9191], ["Al", 0.6625, 0.6981, 0.6117], ["Al", 0.7416, 0.0383, 0.9001], ["O", 0.0271, 0.507, 0.8384], ["Al", 0.9949, 0.6528, 0.7267], ["Mg", 0.3726, 0.8275, 0.5978], ["O", 0.9533, 0.3119, 0.6986], ["Mg", 0.6232, 0.245, 0.6923], ["Al", 0.1287, 0.8619, 0.7922], ["O", 0.2312, 0.3721, 0.7072], ["O", 0.0606, 0.7484, 0.957], ["O", 0.2668, 0.0557, 0.5266], ["O", 0.3251, 0.2237, 0.6362], ["Al", 0.4664, 0.5336, 0.5787], ["O", 0.6848, 0.9012, 0.8798], ["Al", 0.0053, 0.5324, 0.6347], ["Al", 0.776, 0.272, 0.7755], ["O", 0.2075, 0.8203, 0.5609], ["Al", 0.724, 0.1591, 0.617], ["O", 0.4042, 0.9747, 0.6318], ["O", 0.7486, 0.7753, 0.4801], ["Al", 0.506, 0.1412, 0.9192], ["Al", 0.9215, 0.7815, 0.6461], ["O", 0.6246, 0.5964, 0.7207], ["O", 0.1492, 0.6044, 0.7052], ["Mg", 0.0648, 0.2905, 0.4986], ["O", 0.3, 0.7428, 0.4811], ["Al", 0.3211, 0.7191, 0.8627], ["Al", 0.9029, 0.8994, 0.8466], ["Al", 0.9322, 0.442, 0.7972], ["O", 0.985, 0.4159, 0.4668], ["O", 0.558, 0.7433, 0.6534], ["O", 0.5415, 0.464, 0.776], ["Al", 0.7413, 0.4274, 0.613], ["O", 0.1778, 0.0137, 0.6126], ["Al", 0.168, 0.4769, 0.7391], ["O", 0.1106, 0.1439, 0.988], ["O", 0.6266, 0.6868, 0.8866], ["O", 0.6141, 0.601, 0.4475], ["O", 0.0178, 0.5047, 0.757], ["Al", 0.3345, 0.938, 0.9149], ["O", 0.4007, 0.5831, 0.8495], ["Al", 0.5622, 0.5843, 0.8521], ["O", 0.7769, 0.9723, 0.5328], ["Mg", 0.1271, 0.6276, 0.8099], ["O", 0.6646, 0.2652, 0.8144], ["Al", 0.4425, 0.2721, 0.6023], ["O", 0.196, 0.5367, 0.9455], ["Al", 0.316, 0.4597, 0.8292], ["Al", 0.0243, 0.9481, 0.7129], ["Al", 0.1751, 0.9788, 0.5578], ["O", 0.9139, 0.2844, 0.8018], ["O", 0.8365, 0.3147, 0.885], ["O", 0.8246, 0.6808, 0.7456], ["O", 0.9521, 0.9948, 0.4737], ["O", 0.1238, 0.1888, 0.8649], ["O", 0.636, 0.6674, 0.8099], ["O", 0.7497, 0.441, 0.9548], ["O", 0.9645, 0.187, 0.6148], ["O", 0.724, 0.3927, 0.6662], ["O", 0.9298, 0.553, 0.6825], ["Al", 0.5555, 0.8322, 0.9042], ["O", 0.9502, 0.7621, 0.5359], ["Al", 0.8768, 0.3943, 0.9305], ["O", 0.2581, 0.7904, 0.8155], ["O", 0.7911, 0.1299, 0.6662], ["O", 0.4176, 0.6776, 0.5626], ["O", 0.9031, 0.4474, 0.6038], ["O", 0.9747, 0.3103, 0.9592], ["O", 0.8769, 0.8703, 0.9833], ["Al", 0.6462, 0.9384, 0.5625], ["O", 0.8116, 0.5275, 0.8206], ["O", 0.0135, 0.6834, 0.6159], ["O", 0.8726, 0.7423, 0.8639], ["Al", 0.6883, 0.3016, 0.8688], ["O", 0.0524, 0.9244, 0.8345], ["O", 0.5057, 0.7853, 0.9534], ["O", 0.4364, 0.2292, 0.5461], ["O", 0.6403, 0.1614, 0.8886], ["O", 0.1602, 0.606, 0.547], ["O", 0.4727, 0.419, 0.474], ["O", 0.38, 0.0054, 0.7834], ["O", 0.7005, 0.8672, 0.7187], ["O", 0.6917, 0.785, 0.5676], ["O", 0.5651, 0.1969, 0.6277], ["Mg", 0.1215, 0.0242, 0.8825], ["O", 0.1217, 0.6097, 0.4445], ["Al", 0.2855, 0.6976, 0.5313], ["O", 0.9146, 0.9173, 0.6233], ["O", 0.4933, 0.9544, 0.5544], ["Al", 0.9379, 0.2977, 0.5747], ["Al", 0.3776, 0.3446, 0.5095], ["Al", 0.3358, 0.2679, 0.6922], ["Al", 0.7105, 0.5714, 0.7717], ["Al", 0.2701, 0.2491, 0.8669], ["O", 0.3701, 0.3771, 0.9814], ["O", 0.2826, 0.9853, 0.8662], ["Al", 0.1145, 0.4973, 0.8911], ["O", 0.4528, 0.4222, 0.6146], ["O", 0.7855, 0.4249, 0.7521], ["O", 0.8842, 0.978, 0.7373], ["O", 0.1542, 0.9473, 0.7464], ["O", 0.5429, 0.2148, 0.9647], ["Al", 0.9419, 0.186, 0.6703], ["O", 0.8843, 0.0403, 0.874], ["O", 0.6683, 0.0094, 0.6098], ["O", 0.76, 0.2851, 0.5867], ["O", 0.2508, 0.3014, 0.4799], ["Mg", 0.9532, 0.207, 0.8552], ["Al", 0.2853, 0.0705, 0.6466], ["O", 0.7336, 0.0402, 0.9528], ["O", 0.0419, 0.7408, 0.7745], ["O", 0.7775, 0.7108, 0.6496], ["O", 0.1637, 0.4952, 0.6256], ["O", 0.2426, 0.5133, 0.7859], ["Al", 0.501, 0.4882, 0.7227], ["O", 0.6491, 0.125, 0.4299], ["O", 0.6393, 0.5479, 0.5931], ["Al", 0.3644, 0.9206, 0.8262], ["O", 0.7259, 0.1756, 0.7392], ["Al", 0.2527, 0.5764, 0.6649], ["O", 0.7904, 0.8705, 0.8082], ["Al", 0.7126, 0.769, 0.8463], ["Al", 0.1874, 0.4644, 0.5704], ["Al", 0.5423, 0.036, 0.6436], ["O", 0.9596, 0.5186, 0.9095], ["Al", 0.8171, 0.8396, 0.756], ["O", 0.3047, 0.1057, 0.7009], ["Al", 0.848, 0.4247, 0.7001], ["O", 0.2152, 0.9874, 0.9448], ["O", 0.4766, 0.3352, 0.7059], ["Al", 0.4137, 0.7353, 0.6807], ["O", 0.3918, 0.5785, 0.6971], ["O", 0.0226, 0.0096, 0.5577], ["Al", 0.8091, 0.8085, 0.5269], ["O", 0.6305, 0.624, 0.9897], ["O", 0.5824, 0.0605, 0.6936], ["O", 0.1087, 0.1488, 0.4457], ["O", 0.3006, 0.779, 0.9151], ["O", 0.4756, 0.0472, 0.4769]]}, "structure_after_r2scan": {"lattice_angstrom": [[11.106, 0.0, 0.0], [0.0, 11.106, 0.0], [0.0, 0.0, 32.228]], "sites_fractional": [["Si", 0.0289, 0.0232, 0.433], ["Ge", 0.2359, 0.2375, 0.4278], ["Si", 0.0275, 0.4991, 0.4322], ["Ge", 0.2363, 0.7116, 0.4329], ["Si", 0.5352, 0.0315, 0.4321], ["Ge", 0.7431, 0.2264, 0.4129], ["Si", 0.522, 0.4911, 0.4349], ["Ge", 0.7195, 0.7139, 0.4319], ["Si", 0.1264, 0.3757, 0.3844], ["Ge", 0.386, 0.1221, 0.389], ["Si", 0.128, 0.8703, 0.3938], ["Ge", 0.3838, 0.6087, 0.3906], ["Si", 0.6204, 0.3761, 0.3838], ["Ge", 0.8987, 0.1119, 0.3828], ["Si", 0.6155, 0.8673, 0.3918], ["Ge", 0.8817, 0.6161, 0.3929], ["Si", 0.0065, 0.2528, 0.3422], ["Ge", 0.2475, 0.9966, 0.3469], ["Si", 0.0009, 0.7495, 0.348], ["Ge", 0.2514, 0.5002, 0.3434], ["Si", 0.4987, 0.248, 0.3432], ["Ge", 0.7415, 0.992, 0.3457], ["Si", 0.4981, 0.7465, 0.3461], ["Ge", 0.7523, 0.5037, 0.3446], ["Si", 0.1223, 0.125, 0.3015], ["Ge", 0.3778, 0.375, 0.3015], ["Si", 0.1223, 0.625, 0.3015], ["Ge", 0.3778, 0.875, 0.3015], ["Si", 0.6223, 0.125, 0.3015], ["Ge", 0.8778, 0.375, 0.3015], ["Si", 0.6223, 0.625, 0.3015], ["Ge", 0.8778, 0.875, 0.3015], ["Si", 0.0027, 0.0, 0.2585], ["Ge", 0.2472, 0.25, 0.2585], ["Si", 0.0027, 0.5, 0.2585], ["Ge", 0.2472, 0.75, 0.2585], ["Si", 0.5027, 0.0, 0.2585], ["Ge", 0.7472, 0.25, 0.2585], ["Si", 0.5027, 0.5, 0.2585], ["Ge", 0.7472, 0.75, 0.2585], ["Si", 0.1223, 0.375, 0.2154], ["Ge", 0.3778, 0.125, 0.2154], ["Si", 0.1223, 0.875, 0.2154], ["Ge", 0.3778, 0.625, 0.2154], ["Si", 0.6223, 0.375, 0.2154], ["Ge", 0.8778, 0.125, 0.2154], ["Si", 0.6223, 0.875, 0.2154], ["Ge", 0.8778, 0.625, 0.2154], ["Si", 0.0027, 0.25, 0.1723], ["Ge", 0.2472, 0.0, 0.1723], ["Si", 0.0027, 0.75, 0.1723], ["Ge", 0.2472, 0.5, 0.1723], ["Si", 0.5027, 0.25, 0.1723], ["Ge", 0.7472, 0.0, 0.1723], ["Si", 0.5027, 0.75, 0.1723], ["Ge", 0.7472, 0.5, 0.1723], ["Si", 0.1223, 0.125, 0.1292], ["Ge", 0.3778, 0.375, 0.1292], ["Si", 0.1223, 0.625, 0.1292], ["Ge", 0.3778, 0.875, 0.1292], ["Si", 0.6223, 0.125, 0.1292], ["Ge", 0.8778, 0.375, 0.1292], ["Si", 0.6223, 0.625, 0.1292], ["Ge", 0.8778, 0.875, 0.1292], ["Si", 0.9968, 0.0071, 0.0873], ["Ge", 0.248, 0.2477, 0.0864], ["Si", 0.003, 0.503, 0.0861], ["Ge", 0.2465, 0.7509, 0.0845], ["Si", 0.5016, 0.0011, 0.0846], ["Ge", 0.7427, 0.2498, 0.0861], ["Si", 0.4947, 0.507, 0.0859], ["Ge", 0.7516, 0.7463, 0.0853], ["Si", 0.1223, 0.3763, 0.0449], ["Ge", 0.3752, 0.1255, 0.0407], ["Si", 0.1139, 0.88, 0.0457], ["Ge", 0.3766, 0.6332, 0.0373], ["Si", 0.6091, 0.3729, 0.0462], ["Ge", 0.8755, 0.1311, 0.0421], ["Si", 0.6246, 0.8735, 0.043], ["Ge", 0.8856, 0.6227, 0.0398], ["Si", 0.0184, 0.2426, 0.0026], ["Ge", 0.2138, 0.022, 0.0009], ["Si", 0.9866, 0.7778, 0.0001], ["Ge", 0.2595, 0.4783, 0.9977], ["Si", 0.4724, 0.2772, 0.0007], ["Ge", 0.7724, 0.9779, 0.001], ["Si", 0.5383, 0.729, 0.9987], ["Ge", 0.7305, 0.5008, 0.0048], ["O", 0.3817, 0.3054, 0.8233], ["Al", 0.0735, 0.7084, 0.5651], ["Al", 0.3245, 0.9622, 0.735], ["Al", 0.1811, 0.6821, 0.9323], ["Al", 0.0234, 0.0181, 0.6142], ["O", 0.3763, 0.1909, 0.9006], ["O", 0.346, 0.438, 0.5482], ["O", 0.3864, 0.8354, 0.7133], ["O", 0.0469, 0.047, 0.6743], ["Al", 0.7386, 0.0214, 0.7118], ["O", 0.2271, 0.3959, 0.8712], ["O", 0.5879, 0.4163, 0.8594], ["Al", 0.9166, 0.0445, 0.5216], ["Al", 0.4251, 0.0526, 0.526], ["O", 0.0908, 0.3408, 0.5573], ["O", 0.4519, 0.8118, 0.858], ["Al", 0.5328, 0.3385, 0.8117], ["O", 0.9955, 0.7818, 0.6943], ["O", 0.9265, 0.2006, 0.5266], ["Al", 0.9014, 0.5773, 0.8619], ["O", 0.3143, 0.7028, 0.6405], ["O", 0.1684, 0.6371, 0.8767], ["Al", 0.6924, 0.7098, 0.6949], ["O", 0.4853, 0.975, 0.9189], ["Al", 0.6701, 0.6843, 0.6114], ["Al", 0.7413, 0.0291, 0.8992], ["O", 0.0278, 0.4975, 0.8384], ["Al", 1.0, 0.6386, 0.7254], ["Mg", 0.3791, 0.8151, 0.5971], ["O", 0.9574, 0.2968, 0.6985], ["Mg", 0.6283, 0.2301, 0.6918], ["Al", 0.1294, 0.8499, 0.791], ["O", 0.2348, 0.3486, 0.7111], ["O", 0.0657, 0.7409, 0.96], ["O", 0.2731, 0.0413, 0.5265], ["O", 0.3318, 0.2096, 0.6358], ["Al", 0.4759, 0.5176, 0.5783], ["O", 0.6847, 0.8927, 0.8786], ["Al", 0.0113, 0.5165, 0.6341], ["Al", 0.7796, 0.2598, 0.7752], ["O", 0.2125, 0.8053, 0.5603], ["Al", 0.7299, 0.1425, 0.6167], ["O", 0.4101, 0.9594, 0.6323], ["O", 0.7498, 0.7698, 0.4803], ["Al", 0.5067, 0.1335, 0.9196], ["Al", 0.9289, 0.7666, 0.6446], ["O", 0.627, 0.5831, 0.7199], ["O", 0.1552, 0.5894, 0.7053], ["Mg", 0.0678, 0.2827, 0.4984], ["O", 0.3067, 0.7301, 0.4814], ["Al", 0.3209, 0.7094, 0.8635], ["Al", 0.9027, 0.8889, 0.8457], ["Al", 0.9337, 0.4322, 0.7967], ["O", 0.987, 0.4092, 0.4677], ["O", 0.5663, 0.729, 0.6528], ["O", 0.5463, 0.4511, 0.7748], ["Al", 0.7453, 0.4119, 0.6127], ["O", 0.1847, 0.9996, 0.6114], ["Al", 0.1724, 0.4619, 0.7392], ["O", 0.1143, 0.1419, 0.989], ["O", 0.627, 0.6785, 0.8859], ["O", 0.6182, 0.5932, 0.4479], ["O", 0.0223, 0.4939, 0.7572], ["Al", 0.3349, 0.9293, 0.9161], ["O", 0.4012, 0.5734, 0.8501], ["Al", 0.5627, 0.575, 0.8518], ["O", 0.7837, 0.9604, 0.5335], ["Mg", 0.1281, 0.6162, 0.8091], ["O", 0.6677, 0.2549, 0.8142], ["Al", 0.45, 0.256, 0.6016], ["O", 0.196, 0.5272, 0.9464], ["Al", 0.3174, 0.4498, 0.8298], ["Al", 0.0305, 0.9333, 0.7114], ["Al", 0.1801, 0.9639, 0.5566], ["O", 0.916, 0.2748, 0.8022], ["O", 0.8372, 0.3068, 0.8859], ["O", 0.8253, 0.6678, 0.7431], ["O", 0.9547, 0.9855, 0.4731], ["O", 0.1253, 0.1793, 0.8649], ["O", 0.6368, 0.6555, 0.8092], ["O", 0.7504, 0.4402, 0.9551], ["O", 0.9713, 0.1732, 0.6143], ["O", 0.7289, 0.3786, 0.6661], ["O", 0.9368, 0.5375, 0.6821], ["Al", 0.5565, 0.8239, 0.9039], ["O", 0.9554, 0.7462, 0.5356], ["Al", 0.8765, 0.3886, 0.9312], ["O", 0.2567, 0.7796, 0.816], ["O", 0.7979, 0.1152, 0.6659], ["O", 0.4229, 0.6613, 0.5634], ["O", 0.9077, 0.4319, 0.604], ["O", 0.974, 0.3063, 0.9607], ["O", 0.88, 0.8657, 0.9846], ["Al", 0.6524, 0.924, 0.5624], ["O", 0.8134, 0.518, 0.8199], ["O", 0.0206, 0.6669, 0.615], ["O", 0.8725, 0.7328, 0.8637], ["Al", 0.6901, 0.2927, 0.8685], ["O", 0.0519, 0.9137, 0.8329], ["O", 0.5107, 0.7784, 0.9537], ["O", 0.4435, 0.2139, 0.5453], ["O", 0.6408, 0.1536, 0.8887], ["O", 0.1681, 0.5904, 0.5471], ["O", 0.4775, 0.4104, 0.474], ["O", 0.379, 0.9942, 0.7836], ["O", 0.7082, 0.8547, 0.7175], ["O", 0.699, 0.7714, 0.5674], ["O", 0.571, 0.1796, 0.6273], ["Mg", 0.1208, 0.0137, 0.8802], ["O", 0.1221, 0.6037, 0.4465], ["Al", 0.2927, 0.6823, 0.5312], ["O", 0.9242, 0.9025, 0.6222], ["O", 0.499, 0.9403, 0.5551], ["Al", 0.9425, 0.2844, 0.5745], ["Al", 0.3844, 0.3315, 0.5091], ["Al", 0.3402, 0.2517, 0.6923], ["Al", 0.7096, 0.5577, 0.771], ["Al", 0.2712, 0.2407, 0.8674], ["O", 0.3721, 0.3717, 0.9826], ["O", 0.2823, 0.9737, 0.867], ["Al", 0.1149, 0.4887, 0.8915], ["O", 0.4679, 0.4048, 0.614], ["O", 0.7906, 0.4128, 0.7518], ["O", 0.8923, 0.9636, 0.7368], ["O", 0.1596, 0.9313, 0.745], ["O", 0.543, 0.2077, 0.9652], ["Al", 0.9486, 0.1715, 0.6698], ["O", 0.8844, 0.0305, 0.8731], ["O", 0.6749, 0.9921, 0.6103], ["O", 0.7655, 0.2693, 0.5869], ["O", 0.2552, 0.2916, 0.4806], ["Mg", 0.9547, 0.1993, 0.8555], ["Al", 0.2913, 0.0562, 0.6457], ["O", 0.735, 0.0301, 0.952], ["O", 0.0412, 0.729, 0.7736], ["O", 0.7856, 0.6965, 0.649], ["O", 0.1717, 0.4824, 0.6258], ["O", 0.2446, 0.502, 0.7864], ["Al", 0.5045, 0.474, 0.7211], ["O", 0.6522, 0.1199, 0.4384], ["O", 0.647, 0.5345, 0.5926], ["Al", 0.3641, 0.9104, 0.8266], ["O", 0.7317, 0.1611, 0.7394], ["Al", 0.2566, 0.5714, 0.664], ["O", 0.792, 0.8583, 0.807], ["Al", 0.7119, 0.7596, 0.8451], ["Al", 0.1952, 0.4491, 0.5704], ["Al", 0.5484, 0.0198, 0.6438], ["O", 0.96, 0.5112, 0.9095], ["Al", 0.8238, 0.8263, 0.7551], ["O", 0.3107, 0.0893, 0.7001], ["Al", 0.8533, 0.4101, 0.6996], ["O", 0.2204, 0.9795, 0.9476], ["O", 0.4812, 0.3201, 0.7054], ["Al", 0.4231, 0.7231, 0.6804], ["O", 0.396, 0.5644, 0.6953], ["O", 0.0285, 0.9974, 0.5567], ["Al", 0.8155, 0.7967, 0.5266], ["O", 0.6327, 0.6216, 0.9932], ["O", 0.5883, 0.047, 0.6936], ["O", 0.1123, 0.1403, 0.4464], ["O", 0.3017, 0.7697, 0.9159], ["O", 0.4765, 0.0248, 0.4766]]}, "definitions": "The barrier for holes is the channel's valence edge less the insulator's, and that for electrons is the insulator's conduction edge less the channel's. By our own rule, the glass's valence edge passes over one filled level for every 20 anions, which in oxides usually puts it 0.2 to 0.7 eV under the highest, and with nitrogen can put it further. Its conduction edge passes over up to as many empty levels that are spread over fewer than ten atoms.", "run_times": ["r²SCAN and HSE06 on the channel's crystal in our DFT code (8 atoms): 40 s on 16 vCPUs (AMD EPYC).", "melt, quench and vibrations of the glass with PET-MAD, 6 runs (125 atoms): 3,907 to 4,171 s each on 4 vCPUs (AMD EPYC).", "r²SCAN relaxation of the glass in our DFT code, 6 runs (125 atoms): 93 to 195 s each on 16 vCPUs (AMD EPYC).", "levels of the glass in our DFT code, once with HSE06 and twice with dielectric-dependent PBE0, 6 runs (125 atoms): 194 to 330 s each on 16 vCPUs (AMD EPYC).", "melt and quench of the insulator on the channel with PET-MAD, 10 runs (251 atoms): 583 to 1,662 s each on 16 vCPUs (AMD EPYC, Intel Xeon).", "r²SCAN relaxation of the stack in our DFT code, 10 runs (251 atoms): 136 to 243 s each on 16 vCPUs (AMD EPYC, Intel Xeon)."]}